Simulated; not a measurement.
{"formula": "Ti5AuGa4", "space_group": "P4/mmm", "property": "magnetic moments under pressure", "method": {"name": "r²SCAN, from cells of slightly less and more volume with the shape and atoms relaxed, at 0 K", "program": "dft", "known_error": "In our tests of r²SCAN on three strongly magnetic metals, the net moment's fall with pressure was within 12% of the measured one in two of them, but three times too small in YFe₂, and in 29 crystals whose d ln m/d ln V was 1 or more, another meta-GGA found no magnetic order in half, and typically differed by a factor of two in the rest."}, "notes": ["The values leave out spin–orbit coupling.", "The remaining notes are on the crystal's structure and ground state.", "r²SCAN can give a metal moments that are too large, or that the real one lacks, and can choose the wrong order."], "caution": "The crystal's structure or ground state is in some doubt; see the notes after the results.", "values": {"log_moment_slope_with_log_volume": 3.47, "hydrostatic_bulk_modulus_GPa": 129}, "structure": {"cell": {"a": 2.82, "c": 19.763}, "sites": [["Ti", "1a", 0, 0, 0], ["Ti", "2g", 0, 0, 0.1991], ["Ti", "2g", 0, 0, 0.3957], ["Au", "1d", 0.5, 0.5, 0.5], ["Ga", "2h", 0.5, 0.5, 0.0995], ["Ga", "2h", 0.5, 0.5, 0.2979]], "relaxed_in": "r²SCAN", "starting_structure": "a calculated one from the Alexandria database"}, "ground_state": {"method": "r²SCAN", "program": "dft", "energy_above_hull_meV_per_atom": 12, "magnetic_order": "antiferromagnetic"}, "notes_on_the_results": {"notes": ["With 2% less and more volume (steps of 0.02 in ln V), and the shape and atoms relaxed, in the same magnetic order, the pressure changes by +2.70 and −2.47 GPa, which is a bulk modulus of 129 GPa. Each 1% of volume changes a by 0.36% and c by 0.29%.", "The integral of the spin density's size, which is 0.14 μB per atom, changes by −6.73% when squeezed and by +7.14% when stretched, so d ln m/d ln V is 3.47.", "The remaining notes are on the crystal's structure and ground state.", "In its magnetic order, a distortion shifts atoms by up to 0.01 Å, which is averaged out in the structure that is given."]}, "run_times": {"this_property": ["r²SCAN relaxation in a fixed cell, 6 runs (40 atoms, 140 k-points, spin-polarised, 3 steps): 2.3 to 3.7 min each on 16 vCPUs (AMD EPYC), summing to 18 min."]}}